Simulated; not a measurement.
{"formula": "ZrIr", "space_group": "Pm-3m", "property": "relaxed structure and ground state", "method": {"name": "optB88-vdW", "program": "VASP 6.6.1", "in_general": "The crystal is relaxed with density functional theory in VASP, a plane-wave PAW code, using optB88-vdW, a nonlocal van der Waals functional, with spin. DFT starts from a learned potential's guess (PET-MAD or PET-OMat) where that lies near the starting structure, and from the starting structure too where the guess goes far. A few collinear magnetic orders are tried wherever a moment survives, and the relaxation keeps the starting symmetry unless such an order lowers it. All this is at 0 K, for perfectly ordered crystals, without zero-point energy, spin–orbit coupling or a Hubbard U. VASP gives the energies, forces and stresses, and our own optimiser moves the atoms and the cell, with the stress corrected for the finite cutoff."}, "structure": {"cell": {"a": 3.304}, "sites": [["Zr", "1a", 0, 0, 0], ["Ir", "1b", 0.5, 0.5, 0.5]], "relaxed_in": "optB88-vdW", "starting_structure": "a calculated one from the Materials Project", "before_relaxation": {"space_group": "Pm-3m", "cell": {"a": 3.317}, "sites": [["Zr", "1a", 0, 0, 0], ["Ir", "1b", 0.5, 0.5, 0.5]]}}, "values": {"volume_Å3_per_atom": 18.03, "density_g_per_cm3": 13.05, "formation_energy_eV_per_atom": -0.86, "band_gap_eV": 0.0, "magnetic_order": "none"}, "notes_on_the_results": {"notes": ["Relaxed ZrIr: space group Pm-3m, 2 atoms in the primitive cell, 18.03 Å³ per atom, 13.05 g/cm³", "Neighbours: Zr has 8 Ir at 2.86 Å and 6 Zr at 3.30 Å. Ir has 8 Zr at 2.86 Å and 6 Ir at 3.30 Å.", "Formation energy: −0.860 eV per atom, from hcp Zr (space group P6_3/mmc) and fcc Ir (space group Fm-3m).", "Magnetism: no moments. No lower state came from starting with parallel or opposed spins. The first, coarse run had moments, which died in the relaxation.", "Band gap (optB88-vdW): none, so it is a metal. The density of states at the Fermi level, averaged over about 0.1 eV, is 0.93 per eV per atom."]}, "run_times": {"this_calculation": ["The learned potential PET-MAD, first guess at the structure, which DFT may not use (2 atoms): 11 s on 4 vCPUs (Intel Xeon).", "VASP, optB88-vdW single point, 7 runs (light settings): from 14 s (2 atoms, 128 k-points, spin-polarised) to 66 s (4 atoms, 512 k-points, spin-polarised) on 16 vCPUs, summing to 3.6 min.", "The learned potential PET-OMat, finite-difference Hessian to precondition DFT's relaxation, 3 runs (2 atoms): 9 to 10 s each on 4 vCPUs (AMD EPYC), summing to 29 s.", "VASP, optB88-vdW relaxation, 3 runs (2 atoms, 3 steps): from 59 s (1,372 k-points, spin-polarised) to 73 s (3,456 k-points) on 16 vCPUs, summing to 3.3 min.", "VASP, optB88-vdW single point with band energies (2 atoms, 1,372 k-points, bands at 118 k-points): 23 s on 16 vCPUs (AMD EPYC).", "Together these used 2.0 vCPU-hours."]}}